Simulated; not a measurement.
{"formula": "Y2HfO5", "space_group": "Cmcm", "property": "elastic stiffness", "method": {"name": "r²SCAN, from the stresses under strains of about 1% with the atoms relaxed, at 0 K", "program": "dft", "known_error": "In our tests of r²SCAN on semiconductors and insulators without moments, the bulk modulus was typically 6% from the measured one (167 crystals), and the shear modulus 4%, mostly too high (57)."}, "notes": ["The constants are the independent ones, in Voigt's notation, with x along a and y in the plane of a and b.", "The first three moduli are a polycrystal's, as Hill's means of Reuss's and Voigt's bounds, and they give the sound speeds and the Debye temperature. The hydrostatic bulk modulus is a single crystal's, in the limit of zero pressure. The minimum conductivity is Cahill's estimate of what vibrations alone would carry in the same solid fully disordered, at high temperature, and isn't the crystal's.", "An elastically stable crystal can still have unstable vibrations.", "The values leave out spin–orbit coupling.", "The remaining notes are on the crystal's structure and ground state.", "The gap in r²SCAN is typically 20 to 30% too narrow, by our tests."], "caution": "Some of these results are doubtful; see the notes after them.", "structure": {"cell": {"a": 4.091, "b": 11.187, "c": 10.835}, "sites": [["Y", "8f", 0, 0.1395, 0.0662], ["Hf", "4c", 0, 0.8232, 0.25], ["O", "4c", 0, 0.2654, 0.25], ["O", "8f", 0, 0.0486, 0.6191], ["O", "8f", 0, 0.2909, 0.5875]], "relaxed_in": "r²SCAN", "starting_structure": "a calculated one from the Materials Project"}, "values": {"bulk_modulus_GPa": 153, "shear_modulus_GPa": 51.5, "young_modulus_GPa": 139, "poisson_ratio": 0.35, "elastically_stable": true, "elastic_constants_GPa": {"C11": 237, "C12": 122, "C13": 91.2, "C22": 269, "C23": 92.5, "C33": 265, "C44": 65.3, "C55": 68.7, "C66": 15.9}, "density_g_per_cm3": 5.84, "hydrostatic_bulk_modulus_GPa": 153, "bulk_modulus_bounds_GPa": [153, 154], "shear_modulus_bounds_GPa": [41.9, 61.1], "universal_anisotropy_index": 2.3, "bulk_over_shear_modulus": 2.98, "young_moduli_along_x_y_z_GPa": [172, 198, 220], "linear_compressibilities_along_x_y_z_per_TPa": [2.38, 1.85, 2.31], "longitudinal_sound_speed_km_per_s": 6.16, "transverse_sound_speed_km_per_s": 2.97, "mean_sound_speed_km_per_s": 3.34, "debye_temperature_K": 398, "minimum_lattice_thermal_conductivity_W_per_m_K": 1.1}, "ground_state": {"method": "r²SCAN", "program": "dft", "energy_above_hull_meV_per_atom": 50, "magnetic_order": "none"}, "notes_on_the_results": {"notes": ["The crystal is so anisotropic that its polycrystal's shear modulus, and what follows from that, is only a rough guide.", "The remaining notes are on the crystal's structure and ground state.", "Another structure of this formula, one from the Materials Project in space group Pnma, lies 18 meV per atom below the crystal."]}, "run_times": {"this_property": ["r²SCAN relaxation in a fixed cell for the elastic constants, 7 runs (16 atoms, 80 k-points): from 11 s (5 steps) to 17 s (4 steps) on 16 vCPUs (AMD EPYC), summing to 98 s."]}}